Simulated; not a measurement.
{"formula": "MoCrGaC", "space_group": "P-6m2", "property": "optical response and colour of a metal", "method": {"name": "r²SCAN", "program": "dft", "known_error": "In our tests on 21 metals, its reflectance near 633 nm missed the measured one by 4 percentage points in the median, but by 19 to 28 in copper, TiN and AuAl₂, and in an earlier test by 38 in VN."}, "notes": ["The spectrum is that of independent particles, without local fields or spin–orbit coupling. The free electrons' damping isn't calculated, but taken as 0.1 eV. The transitions between bands are smeared by 0.1 eV, and their lifetimes, which would smooth peaks and dips, are left out.", "A reflectance is a flat surface's at normal incidence, and the colour is that of its mirror reflection in daylight. They and ε are means over polarisations. The film is free-standing and has that mean ε, and the sunlight is AM1.5G. The sphere is far smaller than the wavelength, and a value for a range is a mean over photon energy. The dip is the lowest clear local minimum from 390 to 750 nm, and its place is only rough.", "These are the figures of the magnetic order that is given, and can change much with that order. The plasma energy and colour can be far off if the moments are false.", "The lowest plasmon is taken as the first energy at which ε₁ rises through zero with an ε₂ under 2, or under 5 if that zero is sharp. The strongest peak of energy loss can lie far higher. Over 8 eV ε₁ often grazes zero, so the plasmon can be many eV wide, and another zero could have counted. Its energy hasn't been tested against measurement.", "The remaining notes are on the crystal's structure and ground state.", "r²SCAN puts the magnetic metals Cr, Fe and Co too low in energy beside many of their compounds, so one that has been made can seem unstable, most of all where that element is among its competing phases.", "r²SCAN can give a metal moments that are too large, or that the real one lacks, and can choose the wrong order."], "caution": "The crystal's structure or ground state is in some doubt; see the notes after the results.", "values": {"unscreened_plasma_energy_of_free_electrons_eV": 3.08, "least_unscreened_plasma_energy_over_polarisations_eV": 1.72, "polarisation_of_plasmon_and_onset": "across c", "lowest_plasmon_eV": 21.59, "interband_onset_eV": null, "reflectance_percent": {"450 nm": 47, "550 nm": 46, "633 nm": 50, "650 nm": 50}, "permittivity_at_633_nm": {"ε1": 4.6, "ε2": 19}, "dip_in_reflectance": {"wavelength_nm": 520, "reflectance_percent": 45}, "interband_ε2": {"0.5 eV": 46, "0.75 eV": 38, "1 eV": 38, "1.25 eV": 32, "1.5 eV": 26, "2 eV": 18, "3 eV": 16, "5 eV": 13}, "colour_CIELAB": {"L*": 74, "a*": 3, "b*": 0, "C*": 3}, "sunlight_absorbed_by_an_opaque_piece_percent": 46, "daylight_through_a_10_nm_film_percent": 26, "width_of_hyperbolic_range_eV": 0.0, "absorption_of_a_small_sphere_in_water_um2_per_um3": {"400 to 700 nm": 12, "700 to 1350 nm": 4.8}, "mean_interband_ε2_from_800_to_2500_nm": 35}, "structure": {"cell": {"a": 2.991, "c": 12.916}, "sites": [["Mo", "2g", 0, 0, 0.3347], ["Cr", "2h", "1/3", "2/3", 0.16], ["Ga", "1a", 0, 0, 0], ["Ga", "1d", "1/3", "2/3", 0.5], ["C", "2i", "2/3", "1/3", 0.2382]], "relaxed_in": "r²SCAN", "starting_structure": "a calculated one, made by putting other elements into a structure from the Materials Project or the Crystallography Open Database and relaxing it with the learned potential PET-OMat"}, "ground_state": {"method": "r²SCAN", "program": "dft", "energy_above_hull_meV_per_atom": 10, "magnetic_order": "ferromagnetic", "kind_of_order_is_decided_in_this_method": false}, "notes_on_the_results": {"notes": ["The free electrons' plasma energy is 3.08 eV (3.6 across c and 1.7 along c). The plasmon is given for light polarised across c, where the crystal conducts best. That polarisation's ε₁ first rises through zero at 0.69 eV, but with an ε₂ of 45 that is too damped to count as a plasmon. The lowest zero that is sharp, or has little loss, is the plasmon at 21.59 eV.", "For light polarised across c, the ε₂ of the transitions between bands is already over 1 at 0.3 eV, the lowest energy that is looked at, so no onset is given. A clear window, in which it stays under 1 just above the plasmon, is looked for only where the plasmon lies under 5 eV.", "At 633 nm, depending on the polarisation, it reflects 51% across c and 47% along c, a contrast of 5 points by the unrounded values.", "The absorption of a small sphere of it in water has no strong, clear peak between 0.5 and 5 eV, but rises to 37 μm² per μm³ by 5 eV. The sphere's plasmon needs ε₁ near −3.5 and a small ε₂.", "From 0.3 eV, the lowest energy that is looked at, to 0.68 eV, ε₁ is negative for one polarisation and positive for another, and that is the widest of several such stretches. But to count as hyperbolic it has to be larger in size than ε₂ in both, and no such range is 0.05 eV wide. Within that stretch it comes nearest at 0.45 eV, where ε is −23 + 65i across c and 17 + 47i along c.", "The remaining notes are on the crystal's structure and ground state.", "The magnetic order is undecided, since the lowest states are too close to rank with confidence."]}, "run_times": {"this_property": ["r²SCAN single point with independent-particle optics (8 atoms, 1,296 k-points, 101 bands, k·p interpolation between the k-points, spin-polarised): 2.8 min on 4 vCPUs (AMD EPYC)."]}}